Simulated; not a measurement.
{"formula": "V5Mo", "space_group": "Cmmm", "property": "orbital make-up of the electronic states", "method": {"name": "r²SCAN, with Löwdin's projections of the states", "program": "our DFT code", "known_error": "In our tests on 61 crystals, our DFT code and VASP agreed within 0.05 eV on a centre and 1 point on a share nine times in ten, but another choice of orbitals often changes a share by 10 to 60% of itself, and typically moves a centre by 0.1 eV, or by 0.3 for an early metal's d and 0.7 for a metal's p."}, "notes": ["Our DFT code projects the states on free atoms' orbitals, made orthogonal by Löwdin's method, and our own script averages over energy, so counts and shares are approximate.", "A shell's centre is the mean energy of the middle 80% of its filled states, over all its element's atoms, and its marks are the means around their 10% and 90% points. Its count includes its share of the bonds, so a formally empty shell has one too.", "Energies are from the Fermi level, and states are counted down to −17 eV. A shell may have gaps between its marks, so its centre is a mean and needn't be a level. Weight in a distant band can pull a mark far out, and the centre too.", "Densities of states are of both spins, and are converged to about 5%, except beside narrow peaks and in dips. Those at the Fermi level are averaged over about 0.1 eV, so beside a steep edge they take in its tail.", "The rest of the states lies in shells that aren't named, such as most elements' outer s, or in no orbital, as between the atoms. Most metals' empty p shells aren't projected on, so their neighbours' counts and shares take in part of that weight."], "caution": "The crystal's structure or ground state is in some doubt; see the notes after the results.", "structure": {"cell": {"a": 4.25, "b": 12.815, "c": 3.018}, "sites": [["V", "2a", 0, 0, 0], ["V", "4i", 0, 0.3331, 0], ["V", "4j", 0, 0.1714, 0.5], ["Mo", "2c", 0.5, 0, 0.5]], "relaxed_in": "r²SCAN", "starting_structure": "a calculated one from the Alexandria database"}, "values": {"filled_shells": {"V 3d": {"electrons_per_atom": 4.0, "centre_eV": -1.46, "lower_mark_eV": -3.1, "upper_mark_eV": -0.3}, "Mo 4d": {"electrons_per_atom": 5.5, "centre_eV": -2.22, "lower_mark_eV": -3.7, "upper_mark_eV": -0.7}}, "states_at_the_fermi_level_per_eV_per_atom": 1.34, "mean_states_per_eV_per_atom_in_ranges_from_the_fermi_level": {"−1.5 to 0 eV": 1.58, "−0.3 to 0 eV": 1.39, "0 to 0.3 eV": 1.21, "0 to 1.5 eV": 0.73}, "shares_at_the_fermi_level_percent": {"V 3d": 82, "Mo 4d": 5, "the rest": 13}, "states_at_the_fermi_level_per_eV_per_atom_of_its_element": {"V 3d": 1.32, "Mo 4d": 0.44}}, "ground_state": {"method": "r²SCAN", "program": "our DFT code", "energy_above_hull_meV_per_atom": 12, "magnetic_order": "antiferromagnetic", "kind_of_order_is_decided_in_this_method": false}, "notes_on_the_results": {"notes": ["Within 1.5 eV of the Fermi level the density of states, per eV and atom and averaged over about 0.1 eV, is highest (1.74) at −0.55 eV. It stays above half of that from −2.08 to +0.33 eV, which reaches beyond those 1.5 eV. Within 1.5 eV of the Fermi level it is lowest (0.45) at +0.80 eV.", "The remaining notes are on the crystal's structure and ground state.", "Another structure of this formula, one built by analogy with a form of VW₄Mo, in space group P-3m1, lies 9 meV per atom below the crystal.", "The magnetic order is undecided, since the lowest states are too close to rank with confidence. Only some starts reach its moments, and DFT often gives such a metal moments that the real one lacks, so this one's may not be real."]}, "run_times": {"this_property": ["Our DFT code, r²SCAN single point with density of states (12 atoms, 9×9×9 k-mesh, 16×16×16 k-mesh for the density of states, spin-polarised): 2.6 min on 16 vCPUs (AMD EPYC)."]}}